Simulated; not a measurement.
{"formula": "Ca3Mg2Zn9", "space_group": "Immm", "property": "relaxed structure and formation energy", "method": {"name": "r²SCAN", "program": "dft", "known_error": "On alloys and other crystals with few anions or none in our tests, it missed measured formation enthalpies by 0.05 eV per atom and volumes by 1.5% on average. Its competing phases and elements may have used any of our builds. Put on one zero, their energies agreed within 0.13 meV per atom in nine of ten, but about one magnetic run in fifty ended in another state."}, "notes": ["A learned potential took the relaxation's first steps, and DFT finished it. No distortion of lower symmetry was looked for, except any that an order of spins or orbitals brings, so the crystal may be unstable against one.", "The hull is built from a list of measured and predicted phases of these elements, in the same method. Most of those were relaxed by a learned potential and then loosely by DFT, which in a few left the potential's cell as it was.", "The states at the Fermi level are averaged over about 0.1 eV.", "A label such as Ca1 counts that element's sites, in the structure's order.", "The formation energy is relative to fcc Ca, hcp Mg and hcp Zn.", "Our list of phases has no other structure of this formula, so none was compared."], "structure": {"cell": {"a": 4.493, "b": 8.779, "c": 13.632}, "sites": [["Ca", "2a", 0, 0, 0], ["Ca", "4i", 0, 0, 0.2887], ["Mg", "4h", 0, 0.1869, 0.5], ["Zn", "2d", 0.5, 0, 0.5], ["Zn", "8l", 0, 0.2874, 0.1372], ["Zn", "8l", 0, 0.3544, 0.3315]], "relaxed_in": "r²SCAN", "before_relaxation": {"source": "a calculated one from the Alexandria database", "space_group": "Immm", "cell": {"a": 4.504, "b": 9.001, "c": 13.731}, "sites": [["Ca", "2a", 0, 0, 0], ["Ca", "4i", 0, 0, 0.2894], ["Mg", "4h", 0, 0.1886, 0.5], ["Zn", "2d", 0.5, 0, 0.5], ["Zn", "8l", 0, 0.2874, 0.1367], ["Zn", "8l", 0, 0.3557, 0.3324]]}}, "values": {"formation_energy_eV_per_atom": -0.263, "energy_above_hull_meV_per_atom": 6, "cohesive_energy_eV_per_atom": 1.9, "band_gap_eV": 0.0, "states_at_fermi_level_per_eV_per_atom": 0.35, "unenhanced_sommerfeld_coefficient_mJ_per_K2_per_mol_of_atoms": 0.84, "density_g_per_cm3": 4.68, "volume_Å3_per_atom": 19.2, "magnetic_order": "none", "dimensions_of_bonding": 3, "is_polar": false, "nearest_neighbours_Å": {"Zn–Zn": 2.56, "Mg–Zn": 2.73, "Ca–Zn": 3.06}, "neighbours": {"Ca1": "12 Zn (4 at 3.14 and 8 at 3.46 Å) and 4 Mg at 3.55 Å", "Ca2": "12 Zn at 3.06 to 3.26 Å and 2 Mg at 3.32 Å", "Mg": "8 Zn (2 at 2.73, 2 at 2.78 and 4 at 2.93 Å), 1 Mg at 3.28 Å and 4 Ca (2 at 3.32 and 2 at 3.55 Å)", "Zn1": "4 Zn at 2.64 Å and 4 Mg at 2.78 Å", "Zn2": "4 Zn (2 at 2.60, 1 at 2.64 and 1 at 2.71 Å), 2 Mg at 2.93 Å and 4 Ca (2 at 3.09, 1 at 3.14 and 1 at 3.26 Å)", "Zn3": "4 Zn (1 at 2.56, 2 at 2.60 and 1 at 2.71 Å), 1 Mg at 2.73 Å and 5 Ca (2 at 3.06, 1 at 3.17 and 2 at 3.46 Å)"}, "shortest_distances_of_other_pairs_Å": {"Ca–Ca": 3.94}, "lowest_mixture_of_other_formulas": [{"formula": "CaMgZn5", "space_group": "Pnma", "share_of_atoms": 0.571, "formation_energy_eV_per_atom": -0.263, "structure_is_from": "Alexandria"}, {"formula": "CaZn2", "space_group": "Imma", "share_of_atoms": 0.306, "formation_energy_eV_per_atom": -0.318, "structure_is_from": "the Materials Project"}, {"formula": "CaMg2Zn", "space_group": "Cmcm", "share_of_atoms": 0.122, "formation_energy_eV_per_atom": -0.175, "structure_is_from": "OQMD"}], "energy_above_that_mixture_meV_per_atom": 6}, "notes_on_the_results": {"notes": ["The relaxed crystal is itself among the listed phases, one from Alexandria.", "No lower state came from starting with parallel spins."]}, "run_times": {"relaxation_and_ground_state": ["The learned potential PET-MAD, first guess at the structure, which DFT may not use (14 atoms): 12 s on 4 vCPUs (Intel Xeon).", "r²SCAN single point, 5 runs (14 atoms): from 13 s (135 k-points, spin-polarised, light settings) to 34 s (324 k-points) on 4 vCPUs, summing to 96 s.", "r²SCAN relaxation, 2 runs (14 atoms): 25 s (135 k-points, 6 steps) and 51 s (324 k-points, 4 steps) on 4 vCPUs (Intel Xeon).", "r²SCAN single point with band energies (14 atoms, 189 k-points, bands at 135 k-points): 94 s on 4 vCPUs (Intel Xeon Platinum 8375C).", "Together these used 19 vCPU-minutes."]}}